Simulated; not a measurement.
{"formula": "PrAs", "space_group": "Fm-3m", "property": "surface energy and work function", "of": {"face": "(1 0 0)", "termination": "PrAs, with PrAs at 3.03 Å beneath it as cut"}, "method": {"name": "r²SCAN+rVV10 on a slab", "program": "our DFT code", "known_error": "In our r²SCAN tests, work functions were 0.2 eV too low on average and up to 0.7 (37 faces of 16 crystals), and five elements' mean surface energies within 21% of measurement; compounds' are untested."}, "notes": ["The surface stress is rough: in our test on one face of a metal, it went from 0.8 to 1.9 N/m with the mesh and the thickness.", "The cut breaks 10.9 Pr–As (3.03 Å) bonds per nm², for the two new faces together.", "The slab is bare and stoichiometric. A learned potential (PET-OMat) chose its cut and starting positions, from which r²SCAN+rVV10 relaxed it. A reconstruction may have been missed, and no other thickness was tried.", "The remaining notes are on the crystal's structure and ground state.", "Pr is calculated as trivalent, with its 4f electrons held in the core, so their moment and levels are left out. Its PAW file is pslibrary's, regenerated with an added f projector that was set by agreement with VASP."], "values": {"surface_energy_J_per_m2": 0.83, "work_function_eV": 3.91, "tensile_surface_stress_averaged_over_directions_N_per_m": 1.0, "outer_atoms_move_out_from_slab_middle_A": {"Pr": -0.1, "As": 0.01}}, "structure": {"cell": {"a": 6.068}, "sites": [["Pr", "4a", 0, 0, 0], ["As", "4b", 0.5, 0.5, 0.5]], "relaxed_in": "r²SCAN+rVV10", "starting_structure": "a measured one from the Crystallography Open Database", "slab": {"atoms": 10, "thickness_A": 15.2, "surface_cell": {"a": 4.29, "b": 4.29, "gamma": 90.0}}}, "ground_state": {"method": "r²SCAN+rVV10", "program": "our DFT code", "energy_above_hull_meV_per_atom": 0, "magnetic_order_without_4f_moments": "none"}, "run_times": {"this_property": ["The learned potential PET-OMat, first guess at the structure, which DFT may not use (2 atoms): 7 s on 4 vCPUs (Intel Xeon).", "The learned potential PET-OMat, screening and relaxations of candidate slabs, 3 runs (at most 112 atoms): from 20 s (1 face) to 30 s (8 faces) on 16 vCPUs, summing to 74 s.", "Our DFT code, r²SCAN+rVV10 relaxation in a fixed cell, 4 runs (cell with vacuum): from 10 s (10 atoms, 81 k-points, 4 steps) to 52 s (28 atoms, 30 k-points, 4 steps) on 16 vCPUs (AMD EPYC), summing to 1.7 min.", "Our DFT code, r²SCAN+rVV10 single point, 5 runs: from 23 s (2 atoms, 3,718 k-points) to 55 s (4 atoms, 1,953 k-points) on 4 vCPUs (AMD EPYC), summing to 3.3 min.", "Our DFT code, r²SCAN+rVV10 single point, 3 runs (cell with vacuum): from 12 s (14 atoms, 117 k-points) to 45 s (28 atoms, 63 k-points) on 16 vCPUs (AMD EPYC), summing to 85 s.", "Together these used 83 vCPU-minutes.", "These runs were for 4 cuts of its faces together."]}}